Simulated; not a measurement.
{"formula": "GaSbO4", "space_group": "Cmmm", "property": "electronic permittivity and Born charges", "method": {"name": "HSE06 perturbation theory, with the ions held, on the structure from r²SCAN", "program": "dft", "known_error": "In our tests of HSE06 on 19 crystals without moments, the electronic permittivity was typically 2% from the measured one, and at worst 35% too low."}, "notes": ["The indices and the reflectance, at normal incidence, hold well below the gap and above the vibrations, and the polarisability is by Clausius and Mossotti's relation. A single permittivity is a mean over directions, and the single index and the reflectance follow from the mean electronic permittivity. The principal indices are listed lowest first, and the birefringence is their spread.", "Tensors have x along a and y in the plane of a and b, and a Born tensor is that of the atom at its site's listed position, with a row for each direction of the field. An element's sites are numbered in the structure's order.", "The structure's stability wasn't tested in HSE06.", "The values leave out spin–orbit coupling.", "The remaining notes are on the crystal's structure and ground state.", "The gap in r²SCAN is typically 20 to 30% too narrow, by our tests."], "caution": "Some of these results are doubtful; see the notes after them.", "values": {"electronic_permittivity": 3.9, "refractive_index": 1.97, "principal_refractive_indices": [1.893, 1.992, 2.035], "birefringence": 0.141, "reflectance_below_the_gap": 0.107, "electronic_polarisability_Å3_per_formula_unit": 7.58, "electronic_permittivity_tensor": [[3.97, 0, 0], [0, 3.58, 0], [0, 0, 4.14]], "born_charges_e": [{"site": "Ga", "mean": 3.61, "tensor": [[3.43, 0, 0], [0, 3.85, 0], [0, 0, 3.55]]}, {"site": "Sb", "mean": 4.77, "tensor": [[4.96, 0, 0], [0, 3.81, 0], [0, 0, 5.55]]}, {"site": "O1", "mean": -2.11, "tensor": [[-2.84, 0, 0], [0, -1.34, 0], [0, 0, -2.14]]}, {"site": "O2", "mean": -2.08, "tensor": [[-1.35, 0, 0], [0, -2.49, 0], [0, 0, -2.41]]}]}, "structure": {"cell": {"a": 6.38, "b": 6.614, "c": 3.063}, "sites": [["Ga", "2a", 0, 0, 0], ["Sb", "2c", 0.5, 0, 0.5], ["O", "4h", 0.1935, 0, 0.5], ["O", "4i", 0, 0.3052, 0]], "relaxed_in": "r²SCAN", "starting_structure": "a calculated one from the Materials Project"}, "ground_state": {"method": "r²SCAN", "program": "dft", "energy_above_hull_meV_per_atom": 0, "magnetic_order": "none"}, "notes_on_the_results": {"notes": ["Those differ slightly, which adds to the error of any difference between the runs, and can by itself fail a check.", "The field's first k-mesh was too coarse, so HSE06's response is from a finer one."]}, "run_times": {"this_property": ["HSE06 single point (6 atoms, 64 k-points): 6 s on 16 vCPUs (AMD EPYC).", "HSE06 DFPT permittivity and Born charges with their ground state (6 atoms, 64 k-points): 2.5 min on 16 vCPUs (AMD EPYC).", "HSE06 DFPT permittivity and Born charges with their ground state (6 atoms, 250 k-points, further k-points of its own for the field's response): 44 s on 16 vCPUs (AMD EPYC).", "Together these used 53 vCPU-minutes."]}}